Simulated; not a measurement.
{"material": "amorphous Hf₀.₈Er₀.₂O₁.₉ on GaN", "family": "amorphous insulators on GaN and silicon carbide", "design": {"channel": "GaN", "host": "Hf", "guest": "Er", "share": 0.2, "nitrogen": 0}, "what": "one cell of amorphous Hf₀.₈Er₀.₂O₁.₉", "formula": "Er6Hf24O57", "method": "Quenched from the melt with the learned potential PET-MAD, which also gave the vibrations, and relaxed with its cell in r²SCAN (our DFT code). The gap with vibrations is from one snapshot, so its difference from the gap at rest is noisy. A gap is at Γ. It passes over one filled level for every 20 anions, and up to as many empty ones that are spread over fewer than ten atoms. The optical permittivity is from r²SCAN in VASP.", "check_against_measurements": {"summary": "Barriers for holes were compared with 18 photoemission values from three groups, mostly of simple oxides on GaN. A change of insulator within one group's values was 0.63 eV off, against 1.03 eV for predicting no change, but among the metal oxides alone it was hardly better than predicting no change. Barriers for electrons failed the same check (1.6 eV off, no better than no change), and oxynitrides, the interface's own dipole and the other properties are unchecked.", "properties": {"barrier for holes": {"bar": "missed, with an error in a change of 0.63 eV, where 0.5 was allowed and predicting no change gives 1.03", "least_change_taken_as_resolved": "0.65 eV"}}, "failed": {"barrier for electrons": "an error in a change of 1.63 eV, against a bar of 0.50 and 1.60 for predicting no change"}}, "known_limit": "Against 12 measured cases on GaN and SiC, ten of this method's conduction edges were within about 0.8 eV, as often high as low. MgO's was about 3 eV too low, and that of an oxide of Al and Ti 1.5 eV too high. So a change in the barrier for electrons between insulators was no better than predicting none. Where our DFT code holds a lanthanide's 4f shell in the core, it uses pslibrary's PAW files with an added f projector. That projector was set by agreement with VASP, so a repeat in VASP isn't wholly independent.", "caveats": ["The learned potential treated Er as Y. DFT has Er with its 4f shell in the core, so the edges leave out any 4f levels.", "By our own rule, a cell is partly crystallised if its cations' strongest Bragg peak is over half a perfect crystal's. Glassy ones have 0.15 to 0.4 of it, and some lie between.", "The hybrid's gaps of these glasses can miss those of real films by about 2 eV either way. Silica's is 9.9 eV against a measured 8.9 (Afanas'ev and Stesmans, 2000), and MgO's barriers on GaN are 2.3 eV for holes and 0.1 for electrons, against a measured 1.2 and 2.8 (Supardan and colleagues, 2019)."], "quench_ps": 13.8, "partly_crystallised": true, "density_g_cm3": 9.205, "optical_permittivity_zz": 4.147, "gap_ev": {"r2scan": 4.658, "hse06": 5.738, "dielectric_dependent_pbe0": 6.409, "dielectric_dependent_pbe0_with_vibrations": 5.622}, "cations": {"Er": {"anions_around": 7.0, "median_bond_angstrom": 2.287}, "Hf": {"anions_around": 6.5, "median_bond_angstrom": 2.106}}, "largest_force_left_ev_angstrom": 0.042, "structure_from_learned_potential": {"lattice_angstrom": [[10.408, 0.0, 0.0], [0.0, 10.408, 0.0], [0.0, 0.0, 10.408]], "sites_fractional": [["O", 0.6713, 0.0053, 0.8649], ["O", 0.1659, 0.2601, 0.3946], ["Hf", 0.257, 0.1329, 0.9911], ["Er", 0.0486, 0.6511, 0.3117], ["O", 0.9813, 0.1702, 0.2557], ["Hf", 0.1013, 0.3161, 0.2149], ["Hf", 0.5604, 0.063, 0.4507], ["O", 0.6304, 0.2012, 0.5621], ["O", 0.1462, 0.0023, 0.0938], ["O", 0.1062, 0.4606, 0.0567], ["O", 0.7322, 0.6457, 0.9649], ["O", 0.2674, 0.5712, 0.5908], ["O", 0.1788, 0.2541, 0.8178], ["O", 0.94, 0.9293, 0.9026], ["O", 0.75, 0.4434, 0.5881], ["Er", 0.7725, 0.1382, 0.7088], ["O", 0.5335, 0.5593, 0.6099], ["O", 0.676, 0.314, 0.807], ["Hf", 0.3808, 0.6049, 0.7507], ["Hf", 0.3834, 0.6362, 0.3101], ["Hf", 0.0188, 0.354, 0.9049], ["Er", 0.0296, 0.081, 0.4366], ["O", 0.5191, 0.5352, 0.8652], ["Hf", 0.7501, 0.8068, 0.2752], ["O", 0.7198, 0.4081, 0.3539], ["O", 0.4111, 0.027, 0.565], ["O", 0.7505, 0.1391, 0.1079], ["O", 0.6242, 0.6514, 0.2182], ["Hf", 0.0675, 0.9198, 0.7533], ["Hf", 0.2991, 0.1663, 0.6906], ["O", 0.222, 0.9802, 0.8532], ["Hf", 0.7066, 0.2833, 0.9891], ["O", 0.2002, 0.5587, 0.8328], ["O", 0.5763, 0.8331, 0.9911], ["Hf", 0.5799, 0.7479, 0.5697], ["Hf", 0.2582, 0.8902, 0.192], ["Hf", 0.8586, 0.8049, 0.5666], ["O", 0.6088, 0.9617, 0.2799], ["Hf", 0.0752, 0.5981, 0.674], ["O", 0.5303, 0.2039, 0.0595], ["O", 0.9462, 0.4859, 0.7812], ["O", 0.1681, 0.0397, 0.6085], ["O", 0.9595, 0.4456, 0.2939], ["Hf", 0.2846, 0.8787, 0.5138], ["Hf", 0.5389, 0.6429, 0.0334], ["O", 0.7239, 0.7093, 0.4492], ["O", 0.3978, 0.7526, 0.162], ["O", 0.1637, 0.7909, 0.6385], ["O", 0.2251, 0.9846, 0.3601], ["O", 0.3638, 0.7133, 0.9212], ["Er", 0.7208, 0.5226, 0.7804], ["O", 0.8884, 0.2071, 0.8837], ["Hf", 0.2315, 0.603, 0.0275], ["Hf", 0.8967, 0.3956, 0.4798], ["O", 0.3865, 0.5198, 0.1209], ["O", 0.8714, 0.6719, 0.2081], ["O", 0.0831, 0.2219, 0.0394], ["O", 0.8985, 0.2181, 0.5333], ["O", 0.6173, 0.431, 0.0971], ["O", 0.4223, 0.7882, 0.686], ["O", 0.0738, 0.4287, 0.5633], ["Hf", 0.7693, 0.8318, 0.9043], ["O", 0.6734, 0.9349, 0.548], ["O", 0.2301, 0.7502, 0.3641], ["O", 0.2141, 0.5092, 0.3099], ["O", 0.9648, 0.644, 0.5107], ["Hf", 0.6028, 0.015, 0.0922], ["Er", 0.4336, 0.9176, 0.8568], ["Er", 0.9406, 0.0642, 0.0688], ["O", 0.8557, 0.4015, 0.0414], ["O", 0.5182, 0.2249, 0.3434], ["O", 0.3794, 0.3121, 0.5897], ["O", 0.7131, 0.7494, 0.718], ["O", 0.9074, 0.8789, 0.3822], ["O", 0.4062, 0.1319, 0.8394], ["O", 0.4517, 0.7854, 0.43], ["Hf", 0.779, 0.5038, 0.1928], ["Hf", 0.4645, 0.332, 0.1902], ["O", 0.9558, 0.748, 0.7406], ["Hf", 0.5833, 0.3802, 0.4982], ["O", 0.1412, 0.7379, 0.1257], ["Hf", 0.2511, 0.4097, 0.4781], ["O", 0.3914, 0.996, 0.0728], ["O", 0.2916, 0.2617, 0.1475], ["O", 0.7811, 0.8965, 0.1007], ["O", 0.4446, 0.4576, 0.374], ["O", 0.9226, 0.9798, 0.6332]]}, "structure_after_r2scan": {"lattice_angstrom": [[10.449, -0.017, 0.272], [-0.017, 10.32, -0.087], [0.272, -0.087, 10.378]], "sites_fractional": [["O", 0.6833, 0.0112, 0.8671], ["O", 0.1617, 0.2587, 0.3941], ["Hf", 0.2547, 0.1318, 0.9897], ["Er", 0.0452, 0.6523, 0.3137], ["O", 0.9791, 0.1663, 0.2629], ["Hf", 0.0994, 0.3138, 0.2162], ["Hf", 0.5648, 0.0659, 0.4493], ["O", 0.6315, 0.205, 0.5613], ["O", 0.1458, 0.9991, 0.0956], ["O", 0.1073, 0.4558, 0.0594], ["O", 0.7346, 0.6452, 0.9577], ["O", 0.2651, 0.57, 0.5938], ["O", 0.1831, 0.2572, 0.8204], ["O", 0.9464, 0.934, 0.9077], ["O", 0.7453, 0.4472, 0.5873], ["Er", 0.772, 0.1436, 0.7057], ["O", 0.5281, 0.5589, 0.6066], ["O", 0.6805, 0.3154, 0.8097], ["Hf", 0.3784, 0.6059, 0.7509], ["Hf", 0.3775, 0.636, 0.3104], ["Hf", 0.0184, 0.3535, 0.906], ["Er", 0.0318, 0.0832, 0.4402], ["O", 0.5177, 0.5387, 0.8626], ["Hf", 0.755, 0.8056, 0.2721], ["O", 0.7197, 0.4069, 0.3539], ["O", 0.4109, 0.0263, 0.5607], ["O", 0.7533, 0.1363, 0.1114], ["O", 0.6296, 0.6536, 0.2137], ["Hf", 0.0655, 0.9275, 0.7513], ["Hf", 0.3035, 0.1638, 0.6915], ["O", 0.2246, 0.9801, 0.8453], ["Hf", 0.7137, 0.2769, 0.989], ["O", 0.1938, 0.5648, 0.8355], ["O", 0.5788, 0.8339, 0.9821], ["Hf", 0.5783, 0.7479, 0.5666], ["Hf", 0.2591, 0.8914, 0.191], ["Hf", 0.8564, 0.8056, 0.5654], ["O", 0.611, 0.9585, 0.2794], ["Hf", 0.0706, 0.5988, 0.6787], ["O", 0.536, 0.1985, 0.0608], ["O", 0.9421, 0.4871, 0.7883], ["O", 0.1657, 0.0466, 0.6088], ["O", 0.9602, 0.4474, 0.2953], ["Hf", 0.2818, 0.8803, 0.5107], ["Hf", 0.5409, 0.6458, 0.0326], ["O", 0.7264, 0.7067, 0.4451], ["O", 0.4062, 0.7586, 0.1678], ["O", 0.1572, 0.792, 0.6365], ["O", 0.2281, 0.9891, 0.3602], ["O", 0.3625, 0.7155, 0.9263], ["Er", 0.7185, 0.5212, 0.7805], ["O", 0.8914, 0.2069, 0.8766], ["Hf", 0.2319, 0.5981, 0.029], ["Hf", 0.8969, 0.3989, 0.4816], ["O", 0.3873, 0.5217, 0.1215], ["O", 0.8778, 0.6686, 0.2044], ["O", 0.0774, 0.2173, 0.0395], ["O", 0.8994, 0.2211, 0.5378], ["O", 0.6192, 0.4284, 0.0982], ["O", 0.4199, 0.7893, 0.6902], ["O", 0.07, 0.4291, 0.5671], ["Hf", 0.7786, 0.8305, 0.8949], ["O", 0.6731, 0.9352, 0.5443], ["O", 0.2244, 0.7526, 0.3659], ["O", 0.2097, 0.5093, 0.3141], ["O", 0.9623, 0.6398, 0.5151], ["Hf", 0.6062, 0.0105, 0.0904], ["Er", 0.4348, 0.9172, 0.8593], ["Er", 0.9414, 0.059, 0.0783], ["O", 0.8595, 0.396, 0.0455], ["O", 0.5166, 0.2238, 0.3422], ["O", 0.3765, 0.3131, 0.5875], ["O", 0.7073, 0.7492, 0.7129], ["O", 0.9145, 0.8735, 0.3783], ["O", 0.4089, 0.1306, 0.8373], ["O", 0.447, 0.7785, 0.4344], ["Hf", 0.778, 0.5029, 0.1938], ["Hf", 0.4639, 0.3298, 0.1896], ["O", 0.944, 0.7544, 0.7455], ["Hf", 0.5793, 0.3822, 0.497], ["O", 0.1454, 0.7342, 0.1321], ["Hf", 0.2485, 0.408, 0.4781], ["O", 0.3903, 0.9956, 0.0678], ["O", 0.2909, 0.2634, 0.1422], ["O", 0.7817, 0.891, 0.0955], ["O", 0.4418, 0.4579, 0.3717], ["O", 0.9209, 0.9816, 0.6315]]}, "run_times": ["r²SCAN and HSE06 on the channel's crystal in our DFT code (4 atoms): 11 s on 16 vCPUs (Intel Xeon).", "melt, quench and vibrations of the glass with PET-MAD, 6 runs (87 atoms): 873 to 2,507 s each on 4 vCPUs (AMD EPYC, Intel Xeon).", "r²SCAN relaxation of the glass in our DFT code, 6 runs (87 atoms): 126 to 917 s each on 16 vCPUs (AMD EPYC, Intel Xeon).", "levels of the glass in our DFT code, once with HSE06 and twice with dielectric-dependent PBE0, 6 runs (87 atoms): 383 to 683 s each on 16 vCPUs (Intel Xeon).", "melt and quench of the insulator on the channel with PET-MAD, 10 runs (293 atoms): 620 to 1,708 s each on 16 vCPUs (AMD EPYC, Intel Xeon).", "r²SCAN relaxation of the stack in our DFT code, 10 runs (383 atoms): 606 to 1,293 s each on 16 vCPUs (Intel Xeon)."]}